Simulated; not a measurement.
{"formula": "Sc2Sn3Bi", "space_group": "I4_1/amd", "property": "electric field gradients and quadrupole couplings", "method": {"name": "r²SCAN", "program": "dft", "known_error": "In our tests on 74 crystals, 83 quadrupole couplings of various elements lay typically 10% from the measured ones, and within 25% four times in five, though small ones can be far off."}, "notes": ["The gradients are for atoms at rest. Vzz is the tensor's principal value of largest size. A coupling is the size of eQVzz/h, for the isotope's tabulated quadrupole moment Q (Stone, IAEA, INDC(NDS)-0833, 2021, and for Bi arXiv:2503.19488). A site's number counts its element's sites in the structure's order. The gradients are calculated with harder PAW data than usual, which can change the gradients at elements other than Bi by about a tenth.", "Spin–orbit coupling is left out, which can move the gradients at and beside Sn and Bi. In our tests it moved some heavy elements' by next to nothing, and Bi's in Bi₂Se₃ by over half.", "The remaining notes are on the crystal's structure and ground state.", "r²SCAN puts grey tin, the reference for Sn, about 0.1 eV per atom too far below white tin, the metal (against the real difference in Mehl et al., arXiv:2010.07168). So a metal's formation energy can be about 0.1 eV too high for each Sn atom, as our fit to measured intermetallics also finds, with a wide scatter. That changes its energy above the hull only where elemental Sn is a competing phase."], "caution": "Some of these results are doubtful; see the notes after them.", "structure": {"origin_choice": 2, "cell": {"a": 4.315, "c": 31.816}, "sites": [["Sc", "8e", 0, 0.25, 0.2008], ["Sn", "4a", 0, 0.75, 0.125], ["Sn", "8e", 0, 0.25, 0.0315], ["Bi", "4b", 0, 0.25, 0.375]], "relaxed_in": "r²SCAN", "starting_structure": "a calculated one, made by putting other elements into a structure from the Materials Project or the Crystallography Open Database and relaxing it with the learned potential PET-OMat"}, "values": {"sites": {"Sc": {"Vzz_1e21_V_per_m2": -0.14, "asymmetry": 0.49, "isotope": "45Sc", "quadrupole_coupling_size_MHz": 0.739, "highest_NQR_line_MHz": 0.154}, "Sn1": {"Vzz_1e21_V_per_m2": -15.9, "asymmetry": 0.0}, "Sn2": {"Vzz_1e21_V_per_m2": 18.1, "asymmetry": 0.67}, "Bi": {"Vzz_1e21_V_per_m2": -36.6, "asymmetry": 0.0, "Vzz_axis": "along c", "isotope": "209Bi", "quadrupole_coupling_size_MHz": 373, "highest_NQR_line_MHz": 62.2}}}, "ground_state": {"method": "r²SCAN", "program": "dft", "energy_above_hull_meV_per_atom": 82, "magnetic_order": "none"}, "notes_on_the_results": {"notes": ["By Löwdin's projections, Bi's p orbital along the axis of Vzz holds 1.26 electrons, and the two across it 1.03 each on average. These counts move charge from anions to cations, so they compare only between sites with like neighbours, and to about 0.03 electron. In our tests such counts followed large changes of a gradient, but not always those of about 10%.", "At Sc, Sn1 and Sn2, a coarser mesh of k-points may change the gradient by up to a quarter, or by 0.04 × 10²¹ V/m² where it is small."]}, "run_times": {"this_property": ["r²SCAN single point with electric field gradients (12 atoms, 675 k-points, 800 eV cutoff): 27 s on 16 vCPUs (AMD EPYC).", "r²SCAN single point with electric field gradients (12 atoms, 288 k-points, 800 eV cutoff): 48 s on 4 vCPUs (AMD EPYC).", "r²SCAN single point (12 atoms, 288 k-points): 34 s on 4 vCPUs (AMD EPYC).", "Together these used 13 vCPU-minutes."]}}